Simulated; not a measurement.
{"formula": "AuSn2As", "space_group": "R-3m", "property": "electric field gradients and quadrupole couplings", "method": {"name": "r²SCAN", "program": "dft", "known_error": "These runs use's own PAW data, which differ from the ground state's."}, "notes": ["The gradients are for atoms at rest. Vzz is the tensor's principal value of largest size. A coupling is the size of eQVzz/h, for the isotope's tabulated quadrupole moment Q (Stone, IAEA, INDC(NDS)-0833, 2021).", "Spin–orbit coupling is left out, which can move the gradients at and beside Au and Sn. In our tests it moved some heavy elements' by next to nothing, and Bi's in Bi₂Se₃ by over half."], "caution": "Some of these results are doubtful; see the notes after them.", "structure": {"cell": {"a": 3.963, "c": 20.638}, "sites": [["Au", "3a", 0, 0, 0], ["Sn", "6c", 0, 0, 0.2502], ["As", "3b", 0, 0, 0.5]], "relaxed_in": "r²SCAN", "starting_structure": "a calculated one from the Alexandria database"}, "values": {"sites": {"Au": {"Vzz_1e21_V_per_m2": -8.2, "asymmetry": 0.0, "Vzz_axis": "along c", "isotope": "197Au", "quadrupole_coupling_size_MHz": 108, "highest_NQR_line_MHz": 54.2}, "Sn": {"Vzz_1e21_V_per_m2": -2.1, "asymmetry": 0.0}, "As": {"Vzz_1e21_V_per_m2": 0.82, "asymmetry": 0.0, "isotope": "75As", "quadrupole_coupling_size_MHz": 6.13, "highest_NQR_line_MHz": 3.06}}}, "ground_state": {"method": "r²SCAN", "program": "dft", "energy_above_hull_meV_per_atom": 21, "magnetic_order": "none"}, "notes_on_the_results": {"notes": ["By Löwdin's projections in the DFT code, Au's d orbitals hold 9.64 electrons, and dxy + dx²−y² − (dxz + dyz)/2 − dz² is +0.02, with z along the axis of Vzz. These counts move charge from anions to cations, so they compare only between sites with like neighbours, and to about 0.03 electron. A positive imbalance makes Vzz more positive, but uneven p orbitals, which aren't counted, often outweigh it.", "The gradient at Au is less sure than the known error says. Those of linear gold(I) were 11 to 38% too small, and those of square-planar gold(III) up to 1.9 mm/s off, most of all where the measured one is near zero.", "At Sn and As, a coarser mesh of k-points may change the gradient by up to a quarter, or by 0.04 × 10²¹ V/m² where it is small."]}, "run_times": {"this_property": ["r²SCAN single point with electric field gradients (4 atoms, 10,976 k-points): 2.2 min on 4 vCPUs (Intel Xeon).", "r²SCAN single point with electric field gradients on a coarser k-mesh as a check (4 atoms, 4,624 k-points): 72 s on 4 vCPUs (Intel Xeon).", "r²SCAN single point (4 atoms, 2,704 k-points): 28 s on 4 vCPUs (AMD EPYC).", "Together these used 16 vCPU-minutes."]}}